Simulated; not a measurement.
{"formula": "BaAl2P2", "space_group": "P2_1/c", "property": "Seebeck coefficient against doping and temperature", "of": {"carriers": "electrons"}, "method": {"name": "Boltzmann equation at a constant relaxation time, on HSE06's bands with spin–orbit coupling, as our own script fitted them to its levels and r²SCAN's", "program": "The DFT code and BoltzTraP2 26.3.1", "known_error": "In our only tests with gaps over 1 eV in r²SCAN, on three oxides and TiCoSb, whose gaps reach 2.2 eV, it fell short of all 14 measured coefficients, typically by a third. Our checks add no k-points between the lines that a note describes, so a value can occasionally be off by several times what they show, above all where many bands cross near an edge, as in a supercell."}, "notes": ["Each mass is that of one parabolic band with as many electrons and the same conductivity or Seebeck coefficient.", "The values without an axis are for grains of all orientations side by side. In so low a symmetry the axes are the conductivity's principal ones, which are found anew at each doping and temperature.", "While one sign of carrier conducts, the coefficient depends on how the relaxation time changes with energy, and not on its length. The second set of values has scattering in proportion to the density of states, which in doped crystals missed measurements by more, nearly always falling short, and sometimes had the wrong sign.", "The highest power factor is sought among the dopings of 10¹⁷ to 10²¹ per cm³ that give the coefficient the carriers' own sign, and leave the Fermi level within 0.5 eV of the gap.", "Doping only moves the Fermi level in the static crystal's bands, which is crude at 10²¹ per cm³. Phonon drag and polarons are left out, and whether the crystal can be so doped or so heated isn't calculated.", "The remaining notes are on the crystal's structure and ground state.", "The gap in r²SCAN is typically 20 to 30% too narrow, by our tests."], "caution": "The crystal's structure or ground state is in some doubt; see the notes after the results.", "structure": {"cell": {"a": 7.476, "b": 9.712, "c": 7.412, "beta": 115.18}, "sites": [["Ba", "4e", 0.0818, 0.0985, 0.2741], ["Al", "4e", 0.4373, 0.7131, 0.8788], ["Al", "4e", 0.4428, 0.0057, 0.769], ["P", "4e", 0.2388, 0.6797, 0.0613], ["P", "4e", 0.298, 0.1179, 0.9655]], "relaxed_in": "r²SCAN", "starting_structure": "a guess, made by putting other elements into another crystal's structure, and relaxing or resizing it with learned potentials"}, "values": {"net_doping_per_cm3": [1e+18, 1e+19, 1e+20, 1e+21], "seebeck_coefficient_microvolt_per_K": {"300 K": [-541, -346, -170, -61], "600 K": [-653, -455, -264, -108], "900 K": [-712, -515, -320, -142]}, "seebeck_coefficient_with_scattering_by_density_of_states_microvolt_per_K": {"300 K": [-460, -266, -100, -7], "600 K": [-568, -371, -182, -46], "900 K": [-634, -436, -243, -83]}, "seebeck_coefficient_by_axis_microvolt_per_K": {"best conducting": {"300 K": [-529, -333, -156, -67], "600 K": [-634, -436, -246, -108], "900 K": [-702, -504, -311, -146]}, "second": {"300 K": [-543, -347, -173, -53], "600 K": [-660, -462, -271, -112], "900 K": [-717, -520, -324, -143]}, "third": {"300 K": [-569, -374, -193, -65], "600 K": [-676, -478, -283, -102], "900 K": [-722, -524, -326, -135]}}, "conductivity_over_relaxation_time_1e18_per_ohm_m_s": {"300 K": [0.04, 0.4, 3.8, 24], "600 K": [0.031, 0.31, 3.0, 22], "900 K": [0.025, 0.25, 2.4, 20]}, "conductivity_over_relaxation_time_by_axis_1e18_per_ohm_m_s": {"best conducting": {"300 K": [0.058, 0.58, 5.2, 27], "600 K": [0.039, 0.39, 3.7, 25], "900 K": [0.029, 0.29, 2.8, 22]}, "second": {"300 K": [0.039, 0.39, 3.6, 26], "600 K": [0.031, 0.31, 3.0, 24], "900 K": [0.025, 0.25, 2.5, 21]}, "third": {"300 K": [0.024, 0.24, 2.5, 21], "600 K": [0.023, 0.23, 2.2, 18], "900 K": [0.019, 0.19, 1.9, 16]}}, "undoped_seebeck_coefficient_microvolt_per_K": {"900 K": null}, "undoped_seebeck_coefficient_with_scattering_by_density_of_states_microvolt_per_K": {"900 K": null}, "undoped_seebeck_coefficient_by_axis_microvolt_per_K": {"best conducting": {"900 K": 42}, "second": {"900 K": null}, "third": {"900 K": null}}, "undoped_conductivity_over_relaxation_time_1e18_per_ohm_m_s": {"900 K": 0.00077}, "undoped_conductivity_over_relaxation_time_by_axis_1e18_per_ohm_m_s": {"best conducting": {"900 K": 0.001}, "second": {"900 K": 0.00079}, "third": {"900 K": 0.0005}}, "undoped_carriers_of_each_sign_per_cm3": {"900 K": 1.6e+16}, "fermi_level_above_the_conduction_band_bottom_eV": {"300 K": [-0.09, -0.03, 0.04, 0.18], "600 K": [-0.26, -0.14, -0.01, 0.16], "900 K": [-0.45, -0.27, -0.09, 0.13]}, "conductivity_mass_in_electron_masses": {"300 K": [0.7, 0.7, 0.75, 1.2], "600 K": [0.91, 0.91, 0.95, 1.3], "900 K": [1.1, 1.1, 1.2, 1.4]}, "seebeck_mass_in_electron_masses": {"300 K": [1.4, 1.5, 1.6, 2.1], "600 K": [1.7, 1.7, 1.8, 2.0], "900 K": [1.8, 1.8, 1.8, 1.9]}, "highest_power_factor_over_relaxation_time_1e10_W_per_m_K2_s": {"300 K": 11, "600 K": 28, "900 K": 41}, "doping_at_that_power_factor_per_cm3": {"300 K": 2e+20, "600 K": 5e+20, "900 K": 7e+20}, "seebeck_coefficient_at_that_power_factor_microvolt_per_K": {"300 K": -137, "600 K": -150, "900 K": -166}, "gap_of_these_bands_eV": 1.56}, "ground_state": {"method": "r²SCAN", "program": "dft", "energy_above_hull_meV_per_atom": 19, "magnetic_order": "none"}, "notes_on_the_results": {"notes": ["The bands are r²SCAN's, corrected by a fit to HSE06's own levels at 37 k-points. Near the edges the fit misses a point that is left out of it by about 3 meV, on average.", "The bands have a gap of 1.56 eV, against a gap of 1.30 eV in r²SCAN with spin–orbit coupling.", "Within 0.3 eV of their bottom, the conduction bands have minima at a point near k = (0.32, 0, −0.05) (2 valleys), at a point near k = (0.35, 0, −0.37) (2 valleys, 0.04 eV higher) and at a point near k = (0.03, 0, 0.32) (2 valleys, 0.20 eV higher). Here k is in the reciprocal axes of the conventional cell. Valleys with a barrier of under 15 meV between them count as one. Where two bands cross, the interpolation can make the crossing look like a valley.", "The sums count the calculated bands' states within 1.2 eV of the band edges, with BoltzTraP2's limit on the Fermi function's argument (fd._FD_XMAX) set to 60. For the second set, our script finds the mean squared velocity at each energy in bins of 0.005 meV, on up to eight randomly shifted k-meshes.", "BoltzTraP2 interpolated the bands from 917 k-points that symmetry leaves distinct, and misses further points near the edges by about 2 meV. The crystal's lattice planes lie up to 9.7 Å apart, so each k-point near a band edge was put on a line of 12 across the zone, at right angles to those planes. As a check, the sums were repeated with lines of half as many, and with a Fourier series that is smoother from one line to the next, each time with other random shifts. That changes the given tables of Seebeck coefficients and conductivities by 5% or less, with a coefficient's size taken as at least 86 μV/K and at most 500. Any that it changes by over 5%, or doesn't give, is null, as is an axis's coefficient wherever its conductivity is. So is any mass or power factor that rests on one, or itself changes by over 10%, or whose best doping isn't settled.", "The undoped values hang on the gap, and the coefficient above all on the assumption that electrons and holes have the same relaxation time. At 900 K they hold only for a perfect crystal, since a real one's defects can outnumber so few carriers. At 300 and 600 K so few carriers cross the gap that they aren't given.", "The remaining notes are on the crystal's structure and ground state.", "Learned potentials relaxed some other structures of this formula and put them higher, and DFT didn't calculate them, so one may still be lower."]}, "run_times": {"this_property": ["r²SCAN+SOC single point with band energies, 8 runs (20 atoms, 3×3×3 k-mesh): from 12 s (bands at 7 k-points) to 71 s (bands at 99 k-points) on 16 vCPUs, summing to 6.0 min.", "Gaussian-process model of a hybrid's correction to the bands, 3 runs: 2 to 3 s each on 4 vCPUs (AMD EPYC), summing to 7 s.", "HSE06+SOC single point with band energies, 2 runs (20 atoms, 12 k-points, light settings): 1.7 min (bands at 12 k-points) and 1.9 min (bands at 18 k-points) on 16 vCPUs (AMD EPYC).", "r²SCAN+SOC single point with band energies, 4 runs (20 atoms, 3×3×3 k-mesh): from 2.1 min to 3.3 min (both of those: bands at 120 k-points) on 16 vCPUs (Intel Xeon), summing to 11 min.", "BoltzTraP2, band interpolation and Boltzmann transport, 3 runs (20 atoms, 13 bands): from 15 s (917 irreducible k-points) to 22 s (771 irreducible k-points) on 4 vCPUs (AMD EPYC), summing to 58 s.", "BoltzTraP2, band interpolation and search for valleys (20 atoms, 13 bands, 441 irreducible k-points): 6 s on 4 vCPUs (AMD EPYC).", "Together these used 5.7 vCPU-hours."]}}